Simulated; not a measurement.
{"property": "adsorption energy", "adsorbate": "H2S", "adsorbate_name": "hydrogen sulfide", "adsorbate_formula": "H2S", "surface": "TiN(111), with a full layer of O in the places of the next N", "series": ["Adsorption of the hydrides of Si, P, S and Cl on TiN(111), with a full layer of O in the places of the next N, changing the element", "Adsorption of H2S and the thiols, RSH, on TiN(111), with a full layer of O in the places of the next N, changing the group R", "Adsorption of H2S on TiN(111), changing how the surface is ended"], "definition": "The energy of the slab with one adsorbate, less those of the relaxed clean slab and the free adsorbate, so that a negative one means binding. It has no zero-point, thermal or spin–orbit term.", "method": "Plane-wave PAW DFT, with a dipole correction and Gaussian smearing of 0.2 eV, extrapolated to none. r²SCAN+rVV10 relaxed the slabs at a cutoff of 570 eV with a shifted 2×2 mesh, and their energies are single points with a shifted 3×3 mesh. rev-vdW-DF2 and vdW-DF2 each relaxed the lowest structure and its references again, with no search of its own (so a looser form may be lower in it) and with the slab scaled to its own lattice, at 510 eV (570 for vdW-DF2). The free adsorbate is in a box, at Γ with 0.01 eV of smearing. The DFT code's cutoffs are the middle of a smooth edge, and its single points have its search for lower electronic states. The slab's runs have no spin.", "slab": "The slab was cut from the bulk crystal, with 7 atomic layers, of which 4 are Ti. The lowest 3 are held at the bulk's places. A held layer of O covers its back. Its cell has 48 Ti, 36 N and 24 O, and one adsorbate on one side, which is 1.08 per nm².", "search": "The learned potential PET-MAD with D3 and another learned potential proposed poses from 208 starts and 24 further moves. DFT took a few steps in 10 trials, and went on to relax 4. The search was for the whole molecule, and didn't look for its reactions, whose products may lie much lower. Starts were put in contact, so a barrier may lie between the gas and a structure here.", "known_errors": "This sort of face wasn't checked against measurements. On others r²SCAN+rVV10 mostly bound small adsorbates too strongly, with mean errors of 23% for atoms, radicals and CO on bare metals, 31% for other molecules there and 41% on bare conducting compounds. Against the RPA on its own structures, on Cu, Ru, Mo and TiN, r²SCAN+rVV10 bound molecules more strongly by 0.42 eV on average (44%, in 38 cases), and atoms and radicals by 0.45 eV (12%, in 17). rev-vdW-DF2 did so by 21% and 13%. In 70 random cases, two searches that were at least as thorough as this one differed by over 0.05 eV in five (by up to 1.2 eV, or about 50%), and in a sixth only one of them found a minimum with the molecule whole. So a lower structure is missed in a few per cent or more. In 25 cases, 1.3 to 2 times the area moved the energy by 0.02 eV on average (1%), and 0.19 at most. On ten metallic faces two more held layers moved CO's and O's energies by 0.06 eV on average (2%), and by 0.13 at most.", "notes": ["The full, ordered layer is an idealised ending."], "adsorption_energy_eV": {"r²SCAN+rVV10": -0.18, "rev-vdW-DF2": -0.16, "vdW-DF2": -0.19}, "agreement": "The 3 functionals agree on the sign. They span 0.03 eV, or 17% of r²SCAN+rVV10's value.", "in_r²SCAN+rVV10": {"geometry": {"about": "A bond here is a distance within 0.4 Å of the sum of two covalent radii, or 0.3 Å with H.", "binding": "No atom of it is within bonding distance of the surface, and it has no ordinary hydrogen bond.", "pair_that_comes_nearest_to_a_bond_ang": {"adsorbate S to surface Ti": 4.02}, "height_of_its_lowest_S_over_the_outermost_O_ang": 2.95, "its_most_changed_bonds_free_and_adsorbed_ang": {"S–H": [[1.341, 1.343], [1.341, 1.342]]}, "largest_move_in_the_slab_but_for_H_ang": {"Ti": 0.02}, "shortest_distance_to_its_periodic_images_ang": 9.26}, "parts_of_the_energy_eV": {"straining_the_slab": 0.0, "straining_the_adsorbate": 0.0, "joining_the_two_in_those_shapes": -0.18}, "rVV10's_term_within_the_whole_eV": -0.12, "bader_charges_e": {"net_on_the_adsorbate's_atoms": 0.01}, "dipole_of_the_free_adsorbate_debye": 1.01, "work_function_clean_and_covered_eV": [5.64, 5.54], "d_band_centre_of_the_clean_site_from_the_fermi_level_eV": {"Ti": 0.69}, "vibrations": {"about": "Harmonic and unscaled. The slab is fixed. Modes against the surface are rough, and those under 100 cm⁻¹ aren't listed.", "free_per_cm": [2717, 2702, 1202], "adsorbed_per_cm": [2702, 2687, 1203, 190, 160, 122], "change_of_zero_point_energy_on_adsorption_eV": 0.03}, "structure": {"about": "In Å, from the slab's nearest atom, with z along the outward normal.", "cell_ang": [[10.347, 0.0, 0.0], [-5.174, 8.961, 0.0], [0.0, 0.0, 26.0]], "adsorbate": ["S -0.73 2.40 2.94", "H -0.45 1.27 2.28", "H -1.19 1.72 4.00"], "nearest_atoms_of_the_slab": ["O 0.00 0.00 0.00", "O 0.00 2.98 -0.01", "O -2.59 1.49 -0.01", "Ti 0.87 1.50 -0.95", "Ti -1.71 0.00 -0.94", "O 2.59 1.49 -0.01", "Ti -1.72 2.99 -0.91", "O -2.58 4.48 -0.01", "O -2.59 -1.50 -0.01", "Ti 0.87 -1.48 -0.93"]}}, "as_the_other_functionals_relaxed_it": {"rev-vdW-DF2": {"lattice_longer_by_percent": 0.1, "distance_from_its_S_to_O_ang": 3.14}, "vdW-DF2": {"lattice_longer_by_percent": 2.5, "distance_from_its_S_to_Ti_ang": 4.06, "note": "Relaxed again without the adsorbate, its slab ended 0.02 eV below its first form in this functional, and its energies count from that lower one."}}, "orbital_levels_from_the_vacuum_eV": {"about": "An empty level within 1.2 eV of the vacuum is left out.", "r²SCAN+rVV10": {"free_adsorbate": {"highest_filled": -6.54}}}, "runs_below": "They are those on the slab with its adsorbate, and any that ran out of memory. The references' had like inputs, and are left out with their warnings. The first steps were stopped after six on purpose, which the DFT code can call a failure.", "run_times": ["relaxations with a learned potential, and not DFT (111 atoms): 13 s on one shared H100.", "search for poses with the learned potential PET-MAD-S 1.6.0 and D3 (111 atoms): 805 s on 16 vCPUs (AMD EPYC).", "r²SCAN+rVV10 first steps from several poses in the DFT code, 3 runs (111 atoms): 353 to 897 s each on 8 vCPUs (AMD EPYC).", "r²SCAN+rVV10 relaxation, 3 runs (111 atoms): 81 to 108 s each on 8 vCPUs (AMD EPYC).", "r²SCAN+rVV10 forces at displaced structures, for vibrations, in the DFT code (111 atoms): 1,369 s on 8 vCPUs (AMD EPYC).", "r²SCAN+rVV10 single point, 4 runs (111 atoms): 368 to 688 s each on 8 vCPUs (AMD EPYC).", "rev-vdW-DF2 relaxation (111 atoms): 182 s on 8 vCPUs (AMD EPYC).", "rev-vdW-DF2 single point (111 atoms): 158 s on 8 vCPUs (AMD EPYC).", "vdW-DF2 relaxation (111 atoms): 540 s on 8 vCPUs (AMD EPYC).", "vdW-DF2 single point (111 atoms): 132 s on 8 vCPUs (AMD EPYC)."]}